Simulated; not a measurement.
{"formula": "VAlB4", "space_group": "Immm", "property": "Bader charges", "method": {"name": "r²SCAN, with Bader's analysis of the density", "program": "our DFT code", "known_error": "In our tests on over 100 crystals, our DFT code's and VASP's mean charges of an element differed by 0.01 e in the median, and by about 0.3 e at most, in perchlorates, where our DFT code's match a calculation with all the electrons."}, "notes": ["A Bader charge is not an oxidation state: in a salt it's usually smaller, and in an alloy it also counts how the atoms share the space.", "Our own script averages the atoms' charges, and gives any maximum of the density on a bond between two like atoms of a non-metal or metalloid to those atoms.", "Electrons between the atoms, as in an electride, count as an atom's unless the density has a maximum there.", "The remaining notes are on the crystal's structure and ground state.", "r²SCAN can give a metal moments that are too large, or that the real one lacks, and can choose the wrong order."], "values": {"mean_charges_e": {"V": 1.28, "Al": 2.41, "B": -0.92}, "mean_basin_volumes_Å3": {"V": 8.6, "Al": 3.9, "B": 9.1}}, "structure": {"cell": {"a": 2.958, "b": 5.122, "c": 6.447}, "sites": [["V", "2a", 0, 0, 0], ["Al", "2c", 0.5, 0.5, 0], ["B", "8l", 0, 0.3348, 0.2485]], "relaxed_in": "r²SCAN", "starting_structure": "a calculated one from the Alexandria database"}, "ground_state": {"method": "r²SCAN", "program": "our DFT code", "energy_above_hull_meV_per_atom": 22, "magnetic_order": "antiferromagnetic"}, "run_times": {"this_property": ["Our DFT code, r²SCAN single point with Bader charges (12 atoms, 972 k-points, spin-polarised): 45 s on 16 vCPUs (AMD EPYC)."]}}